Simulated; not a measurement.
{"what": "Modifying a surface, as before an etch: added H, on diamond(111), with one H on each top C atom", "coverage": "6 H atoms in the cell, which is 6.8 per nm², or 3/8 for each (1×1) cell of the unreconstructed face", "series": "The coverage changes, through 2, 4, 6, 8 and 12 in the cell.", "method": "Plane-wave PAW DFT in our DFT code, with a smooth cutoff centred on 570 eV, a Γ-centred 3×3 mesh, a dipole correction, and Gaussian smearing of 0.02 eV, extrapolated to zero. Slabs and gases were relaxed in r²SCAN+rVV10. RPBE, rev-vdW-DF2 and HSE06 are single points on the r²SCAN+rVV10 structures and lattice, and of those only rev-vdW-DF2 has dispersion. The cell keeps the untreated lattice, so a modified layer can be strained. Energies have no zero-point, thermal or spin–orbit terms, and none is a barrier. Each slab's energy had a search for lower electronic states, spin-polarised ones included (a lighter one in HSE06). Each gas is the lowest of a few shapes, in each functional's own lowest spin, which needn't be the measured ground state.", "starting_surface": "C₉₆H₃₂, over 87.7 Å². The slab was cut from the bulk crystal, with 3 bilayers and an H-capped back. The lowest bilayer and its H are held.", "search": "Basin hopping with short anneals, on the learned potentials PET-MAD-XS and PET-MAD-S (1.6), which have no spin, tried 5,307 structures, with the added atoms on the surface, in its bonds and beneath it. From the lowest, 200 more were tried on another learned potential. The lowest structures at a neighbouring coverage (after a further search) were also tried here, first on a learned potential. The structure shown was missed by this coverage's own search, and found by a further search from a neighbouring coverage's lowest. The surface's own atoms could move, but none was added or lost. A structure didn't count if a molecule had come off (but for a hydride that hydrogen bonds hold), if two like added atoms had bonded, if one lay among the held atoms, or if it stood over 6 Å above the starting top. DFT calculated 14 of them and relaxed 9, with PET-MAD-S choosing the optimiser's steps. DFT ranked them without spin, apart from the few that had a search for lower states, and then tried 8 of the others again with spin. The lowest in this cell needn't be the real surface's form, nor one that it can reach.", "known_errors": "This kind's check against measurements passed for structures, and missed for energies and levels. In r²SCAN+rVV10, 25 bond lengths of adatoms on metals, Si and Ge were off by a mean 1.3% (0.03 Å), and the commonest site was right in all 30 layers, though for I on Ni(100) the lowest structure was a rebuilt one, and not the measured overlayer. It overbound H, O, Cl and I on metals by a mean 12% of the bond to the free atom (0.41 eV in 14 cases, against a mark of 8%), and by 28% in the four with a halogen. On those 14, rev-vdW-DF2 erred by 12% and RPBE by 5%. They take the lowest calculated coverage, which can be below the measured one. In r²SCAN+rVV10, eight changes of a work function, ionisation energy or electron affinity were off by a mean 38% (0.51 eV, against a mark of 25%), and 11 of 12 measured signs were right. The largest error was 87% (2.6 eV), for O on diamond, where the search found a rebuilt layer that the real surface needn't have. No binding energy was checked on a semiconductor. Against nine measured enthalpies of reactions among main-group gases, the bare electronic energies were off by a mean 2% (0.16 eV) in r²SCAN+rVV10, 8% in RPBE, 5% in rev-vdW-DF2 and 2% in HSE06. Against four of tungsten's fluorides, which also lack spin–orbit coupling, r²SCAN+rVV10 overbound by a mean 7% (0.9 eV). Removal energies haven't been checked against measurements, and aren't etch rates. They can jump by several eV between coverages, with how well the hole heals. Of about 1,600 whose remaining atoms another calculation also reached, a fifth were over 10% lower with the rest in its lowest known form. RPBE's removal energies can be far below the others'. In one test each on Si, TiN and HfO₂, relaxing the slabs in RPBE at its own volume raised them by 1, 5 and 19% (up to 0.65 eV), which closed under a fifth of that difference. A second search, twice as hard and from another seed, ended over 0.05 eV a cell above or below the first in 3 of 78 plain overlayers, and in 33 of 76 rebuilt layers. Those 33 differed by a median 3% of the mean reaction energy (0.04 eV), and four by over 10%. On the same structures and one k-point, VASP differed from our DFT code by a mean 0.7% in both 173 reaction energies (0.01 eV) and 100 removal energies (0.03 eV). Lower structures can still have been missed. A rebuilt layer's shift of levels depends on the structure that its search ended in, which all the methods share. In 76 such layers a second search moved it by a mean 22% (0.24 eV) in r²SCAN+rVV10, and by up to 2 eV, with a change of sign. It moved 78 plain overlayers' shifts by a mean 4%, and seven of those by 0.05 to 0.5 eV.", "lowest_structure_in_r²SCAN+rVV10": "Back bonds broken in the cell: 3. Added atoms that lie beneath a neighbour: 0. Atoms other than H, N, O, S and halogens that lie over 1.2 Å from the starting places that they best match: 1 C (up to 2.9 Å; 1 lifted by over 1.5 Å, and at most 2.2).", "reaction_energies_eV (negative is downhill)": [{"reaction": "1/2 H₂(g) → H(surface)", "mean_from_the_starting_surface": {"r²SCAN+rVV10": 0.43, "RPBE": 0.58, "rev-vdW-DF2": 0.49, "HSE06": 0.45}, "methods_on_its_sign": "they agree", "mean_from_4_to_6_in_the_cell": {"r²SCAN+rVV10": -0.28, "RPBE": -0.09, "rev-vdW-DF2": -0.2, "HSE06": -0.31}}, {"reaction": "H(g) → H(surface)", "mean_from_the_starting_surface": {"r²SCAN+rVV10": -1.9, "RPBE": -1.7, "rev-vdW-DF2": -1.94, "HSE06": -1.81}, "methods_on_its_sign": "they agree"}], "taking_off_an_atom": {"about": "The energy to take one atom of the surface into the gas, alone or with ligands from within 5 Å. PET-MAD-S ranked up to 12 unlike atoms that have enough within that reach, mostly with only their own and the nearest others, and DFT relaxed what the easiest of those left behind. That had no further search, so each value is an upper bound on its reaction's energy in this cell. A lone atom was taken from a modified site. Bonds and moves are net changes, since a like atom can drop into the hole. Only these products were tried.", "from_this_surface": [{"leaves_as": "CH₃(g)", "its_unpaired_electrons_in_r²SCAN+rVV10": 1, "energy_eV": {"r²SCAN+rVV10": 2.09, "RPBE": 1.58, "rev-vdW-DF2": 2.34, "HSE06": 2.12}, "methods_on_the_sign": "they agree", "bonds_cut": {"C–C": 1}, "its_ligands": "It had 3 of its 3 ligands already.", "atoms_tried": 12, "largest_move_of_the_rest_Å": 1.51}, {"leaves_as": "CH₂(g)", "its_unpaired_electrons_in_r²SCAN+rVV10": 2, "energy_eV": {"r²SCAN+rVV10": 4.06, "RPBE": 3.66, "rev-vdW-DF2": 4.29, "HSE06": 4.0}, "methods_on_the_sign": "they agree", "bonds_cut": {"C–C": 1, "C–H": 1}, "net_bonds_gained_by_the_rest": {"C–H": 1}, "its_ligands": "It had 2 of its 2 ligands already.", "atoms_tried": 12, "largest_move_of_the_rest_Å": 1.09}, {"leaves_as": "CH₄(g)", "its_unpaired_electrons_in_r²SCAN+rVV10": 0, "energy_eV": {"r²SCAN+rVV10": 0.71, "RPBE": 0.01, "rev-vdW-DF2": 0.85, "HSE06": 0.76}, "methods_on_the_sign": "too near zero to tell", "bonds_cut": {"C–C": 1, "C–H": 1}, "its_ligands": "It had 3 of its 4 ligands, and took 1 from other atoms.", "atoms_tried": 12, "largest_move_of_the_rest_Å": 1.47}], "from_the_starting_surface": [{"leaves_as": "CH(g)", "its_unpaired_electrons_in_r²SCAN+rVV10": 1, "energy_eV": {"r²SCAN+rVV10": 11.48, "RPBE": 10.68, "rev-vdW-DF2": 11.51, "HSE06": 11.79}, "methods_on_the_sign": "they agree", "bonds_cut": {"C–C": 3}, "its_ligands": "It had 1 of its 1 ligand already.", "atoms_tried": 2, "largest_move_of_the_rest_Å": 0.11}]}, "the_modified_layer": {"about": "All in r²SCAN+rVV10, as means over each group. For the surface's own atoms, two numbers are the values before and after the modification. Bonds are judged by distance. A back bond joins two of the starting surface's atoms, other than H and terminal groups, and counts as broken once it's 25% longer or another atom has gone into it. ICOHP (more negative for a stronger covalent bond, and not a bond energy) and the bond order ICOBI come from our DFT code's own, still provisional projection, and compare only between bonds of the same elements. Bader's charges are left out where their basins are in doubt. Löwdin's depend on the projection, and show only trends.", "added_atoms": [{"atoms": "6 H, bonded to 1 C", "height_over_those_Å": 0.49, "Bader_charge_e": -0.02, "Löwdin_charge_e": 0.17, "H–C": {"length_Å": 1.072, "ICOHP_eV": -9.39, "ICOBI": 0.92}}], "lowest_and_highest_added_atom_over_the_starting_top_Å": [-2.17, 1.09], "mean_distance_to_the_nearest_like_added_atom_Å": {"H": 1.62}, "the_surface's_atoms": [{"atoms": "3 C, bonded to 1 H of the added atoms", "rise_Å": 0.15, "Bader_charge_e": [0.01, 0.04], "change_of_Löwdin_charge_e": -0.14, "back_bonds_an_atom": {"before": 3.3, "kept": 2.3, "broken": 1.0}, "kept_back_bonds": {"to": "C", "length_Å": [1.535, 1.52], "ICOHP_eV": [-10.73, -10.94], "ICOBI": [0.959, 0.972]}}, {"atoms": "1 lifted C, bonded to 3 H of the added atoms", "rise_Å": 2.25, "Bader_charge_e": [0.02, 0.01], "change_of_Löwdin_charge_e": -0.51, "back_bonds_an_atom": {"before": 4.0, "kept": 1.0, "broken": 3.0}, "kept_back_bonds": {"to": "C", "length_Å": [1.532, 1.537], "ICOHP_eV": [-10.78, -10.44], "ICOBI": [0.967, 1.004]}}], "broken_back_bonds_in_the_cell": 3}, "levels_eV": {"about": "The edges are the highest filled and lowest empty levels on the mesh, from the vacuum over the top face. The whole slab's are often states of its untreated back, so the upper half's take only levels with a third or more of their weight above about the starting slab's middle, and can jump by 1 eV or more as a level crosses that share. They are a thin slab's, which may be surface states, and aren't the bulk's ionisation energy or electron affinity.", "edges": {"r²SCAN+rVV10": {"before": {"whole_slab": [-3.81, -0.7], "upper_half": [-3.81, -0.7]}, "after": {"whole_slab": [-3.75, -0.66], "upper_half": [-3.75, -0.66]}}, "HSE06": {"before": {"whole_slab": [-4.24, -0.72], "upper_half": [-4.24, -0.72]}, "after": {"whole_slab": [-4.2, -0.68], "upper_half": [-4.2, -0.68]}}}, "rise_of_the_vacuum_level_over_the_held_atoms'_potential": {"r²SCAN+rVV10": -0.09, "RPBE": -0.09, "rev-vdW-DF2": -0.1, "HSE06": -0.08}}, "other_structures": {"others_that_r²SCAN+rVV10_relaxed_to_within_0.01_to_0.2_eV_a_cell": 0, "some_with_other_sites_or_bonds (which needn't be the next lowest)": [{"r²SCAN+rVV10_energy_above_this_one_eV_a_cell": 1.71, "added_atoms": "6 H bonded to 1 C. Broken bonds of the surface's own: 8."}, {"r²SCAN+rVV10_energy_above_this_one_eV_a_cell": 2.16, "added_atoms": "6 H bonded to 1 C. Broken bonds of the surface's own: 12."}]}, "structure": {"about": "Relaxed in r²SCAN+rVV10, in Cartesian Å, and without its 48 deepest atoms.", "cell": [[10.062, 0.0, 0.0], [-5.031, 8.714, 0.0], [0.0, 0.0, 26.0]], "added": ["H 5.04 4.20 9.90", "H 5.90 2.68 9.86", "H 4.15 2.70 9.86", "H 4.36 1.08 8.30", "H 5.70 1.08 8.30", "H 5.03 1.35 6.64"], "others": ["C 5.03 3.20 9.46", "H 3.06 0.32 8.94", "H 7.00 0.32 8.94", "H 0.00 7.23 8.84", "H 7.62 2.93 8.83", "H 2.45 2.93 8.83", "H 5.03 7.27 8.80", "H 1.28 5.09 8.79", "H -1.28 5.09 8.79", "H 0.00 2.89 8.79", "H 3.71 5.18 8.79", "H 6.35 5.18 8.79", "H 2.54 7.17 8.78", "H -2.54 7.17 8.78", "H 8.90 0.75 8.78", "H 1.16 0.75 8.78", "C 3.50 0.58 7.97", "C 6.56 0.58 7.97", "C 5.03 3.15 7.93", "C 0.00 7.26 7.73", "C 7.56 2.92 7.73", "C 2.50 2.92 7.73", "H 5.03 2.13 7.71", "C 5.03 7.27 7.69", "C 1.26 5.09 7.69", "C -1.26 5.09 7.69", "C 3.75 5.13 7.69", "C 6.32 5.13 7.69", "C 0.00 2.91 7.69", "C 2.53 7.22 7.68", "C -2.53 7.22 7.68", "C 8.85 0.74 7.68", "C 1.21 0.74 7.68", "C 3.76 3.68 7.27", "C 6.30 3.68 7.27", "C -1.28 7.97 7.26", "C 1.28 7.97 7.26", "C 7.58 1.45 7.26", "C 2.48 1.45 7.26", "C 0.00 5.81 7.22", "C -1.26 3.64 7.21", "C 1.26 3.64 7.21", "C 5.03 5.82 7.21", "C 3.78 7.99 7.20", "C -3.78 7.99 7.20", "C 2.51 5.81 7.18", "C -2.51 5.81 7.18", "C 0.00 1.46 7.18", "C 3.78 3.63 5.69", "C 6.28 3.63 5.69", "C 2.53 1.45 5.69", "C 7.54 1.45 5.69", "C -1.26 8.00 5.69", "C 1.26 8.00 5.69", "C 0.00 5.81 5.67", "C 1.26 3.63 5.67", "C -1.26 3.63 5.67", "C 5.03 5.81 5.66", "C 3.77 7.99 5.66", "C -3.77 7.99 5.66", "C 2.51 5.81 5.65", "C -2.51 5.81 5.65", "C 0.00 1.46 5.65", "C 5.03 1.43 5.59", "C 5.03 4.36 5.17", "C 7.54 0.00 5.16", "C 2.52 0.00 5.16", "C 6.29 2.18 5.16", "C 3.77 2.18 5.16", "C 1.26 6.54 5.16", "C -1.26 6.54 5.16", "C 2.52 4.35 5.16", "C 7.54 4.35 5.16", "C 8.80 2.18 5.16", "C 1.26 2.18 5.16", "C 0.00 4.36 5.15", "C 3.77 6.54 5.15", "C -3.77 6.54 5.15", "C 0.00 0.00 5.15", "C 0.00 8.71 5.14"]}, "run_times": ["r²SCAN+rVV10 relaxation of the starting surface in our DFT code, with other functionals' single points (128 atoms): 671 s on 16 vCPUs (AMD EPYC 9755).", "r²SCAN+rVV10 relaxations of a gas in our DFT code, with other functionals' single points, 6 runs (1 to 5 atoms): 29 to 1,543 s each on 8 vCPUs (AMD EPYC).", "relaxations with the treatment undone, on the learned potential PET-MAD-S (1.6): 51 s on 16 vCPUs (AMD EPYC 9755).", "r²SCAN+rVV10 relaxations of the surfaces that products leave behind, in our DFT code, with other functionals' single points, 2 runs (126 to 130 atoms): 3,069 to 3,249 s each on 16 vCPUs (AMD EPYC 9755, Intel Xeon 6975P-C).", "HSE06 single points in our DFT code, from r²SCAN+rVV10's states, 2 runs (128 to 134 atoms): 67 to 83 s each on one H100.", "a look for atoms to remove, on the learned potential PET-MAD-S (1.6), 2 runs: 130 to 135 s each on 16 vCPUs (AMD EPYC 9755).", "basin hopping on the learned potentials PET-MAD-XS and PET-MAD-S (1.6), 3 runs (134 atoms): 1,621 to 2,384 s each on 16 vCPUs (AMD EPYC, Intel Xeon).", "random changes to structures, with no calculation: 16 s on 4 vCPUs (AMD EPYC).", "relaxations with a learned potential, and not DFT, 2 runs (134 atoms): 2 to 34 s each on one shared H100.", "r²SCAN+rVV10 relaxations of a coverage's candidates in our DFT code, with other functionals' single points, 3 runs (134 atoms): 779 to 4,445 s each on 16 vCPUs (AMD EPYC 9755, Intel Xeon 6975P-C)."]}